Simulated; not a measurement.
{"material": "amorphous B₄₈C₃₇H₁₅ at 2.484 g/cm³", "nominal_atomic_percent": {"B": 48.0, "C": 37.0, "H": 15.0}, "how_its_cells_were_made": "Learned potentials (NEPs) cooled 6 melts of about 113 atoms (starting temperature 3400 to 3800 K) at 120 to 510 K/ps, at the stated density. Of several coolings of each, the amorphous one of lowest energy was annealed by the learned potential PET-MAD. The amorphous ones were 6 from NEP89. VASP, in r²SCAN+rVV10 without spin, then relaxed each glass's atoms at 0 K. Springs hindered gas molecules from forming while it was hot. The density is an input. So fast a quench leaves far more dangling bonds than a real film has, and the composition may really crystallise or unmix.", "cell": "Number 2 of 6. One cell's values scatter about the glass's.", "atoms_in_the_cell": {"B": 55, "C": 42, "H": 17}, "structure": {"method": "A learned potential's quench, last relaxed in r²SCAN+rVV10 by our DFT code.", "cubic_cell_side_angstrom": 9.07, "positions_angstrom": {"B": [[8.13, 7.01, 7.42], [7.54, 1.18, 4.38], [5.18, 6.33, 0.07], [2.15, 7.94, 2.81], [8.53, 8.86, 5.05], [0.83, 7.53, 7.45], [4.79, 2.55, 0.74], [5.12, 7.04, 2.44], [3.73, 1.81, 5.76], [8.62, 8.65, 3.07], [5.25, 3.16, 4.2], [6.29, 1.28, 3.03], [2.05, 3.69, 4.34], [4.33, 6.25, 4.86], [5.7, 5.5, 7.75], [1.23, 2.79, 0.1], [4.59, 4.78, 4.12], [2.88, 5.49, 4.18], [2.48, 2.84, 7.85], [4.76, 8.87, 4.29], [5.17, 6.49, 6.42], [5.9, 7.87, 0.3], [1.81, 1.26, 4.96], [8.89, 8.22, 8.75], [7.64, 7.43, 5.66], [1.7, 7.24, 0.13], [4.28, 7.96, 7.05], [5.89, 6.23, 4.08], [7.83, 0.81, 8.33], [7.14, 8.17, 8.28], [3.28, 4.32, 2.88], [4.19, 6.36, 7.79], [7.21, 4.36, 1.37], [6.31, 3.09, 0.17], [8.44, 7.31, 4.12], [4.8, 3.01, 8.03], [0.3, 5.74, 7.31], [8.35, 1.73, 1.58], [8.04, 3.14, 0.38], [6.91, 0.06, 5.56], [6.92, 6.45, 8.86], [3.28, 6.94, 1.63], [0.96, 5.93, 3.76], [3.39, 6.74, 6.1], [0.5, 2.69, 7.29], [1.18, 0.76, 1.93], [4.31, 7.8, 8.72], [2.63, 0.29, 3.69], [6.28, 7.83, 6.59], [3.29, 0.51, 0.38], [2.27, 6.01, 2.61], [5.5, 8.75, 7.95], [1.1, 4.72, 6.25], [6.79, 0.47, 7.13], [7.55, 3.13, 3.34]], "C": [[2.84, 5.88, 7.28], [0.31, 1.16, 7.18], [1.63, 6.31, 8.0], [5.96, 3.93, 7.81], [6.05, 2.91, 2.95], [5.25, 2.09, 5.23], [7.32, 1.8, 0.31], [4.33, 1.22, 1.31], [0.39, 7.48, 0.97], [0.36, 0.6, 8.49], [1.49, 8.22, 6.26], [3.85, 2.04, 7.37], [0.8, 5.37, 2.26], [7.7, 5.73, 0.94], [0.78, 1.39, 0.64], [1.7, 3.31, 6.57], [5.26, 0.44, 2.16], [8.06, 2.66, 4.7], [2.36, 2.67, 5.4], [1.47, 5.01, 4.82], [1.9, 1.56, 3.04], [0.73, 3.91, 2.33], [8.92, 6.15, 1.39], [7.85, 0.8, 2.76], [5.85, 8.21, 1.76], [8.43, 3.39, 2.07], [4.37, 4.49, 1.64], [2.92, 1.25, 8.14], [3.04, 8.25, 6.1], [3.4, 0.27, 5.12], [5.9, 0.87, 4.62], [4.84, 7.37, 3.88], [1.86, 3.14, 2.89], [3.71, 3.67, 0.64], [0.72, 0.41, 5.88], [9.07, 3.53, 8.46], [4.55, 5.97, 1.44], [5.74, 3.69, 1.69], [3.02, 8.06, 0.56], [2.44, 3.78, 0.14], [7.37, 6.27, 4.55], [0.8, 8.33, 2.17]], "H": [[2.07, 4.79, 0.13], [0.07, 2.66, 4.79], [4.41, 0.16, 2.92], [3.57, 1.6, 2.02], [7.61, 3.09, 5.59], [5.63, 0.93, 7.63], [0.63, 7.04, 4.25], [6.86, 8.12, 2.16], [0.17, 4.63, 8.44], [1.29, 7.52, 5.47], [5.6, 5.17, 3.33], [7.81, 5.32, 4.85], [6.75, 3.63, 7.13], [5.77, 2.42, 6.12], [5.04, 4.15, 5.1], [2.92, 4.83, 7.1], [2.35, 0.63, 7.5]]}}, "density": {"method": "It's an input.", "g_per_cm3": 2.48}, "pressure": {"method": "The static pressure at that density, in r²SCAN+rVV10 by our DFT code.", "known_error": "It was within 1.5 GPa of VASP's in 19 films. It depends on the quench, and isn't a prediction of a deposited film's stress.", "caution": "Some of these results are doubtful; see the notes after them.", "gpa": 13.7, "notes_on_the_results": {"caution": ["At this density the quenched network is strongly compressed, so the values below aren't those of a film that is free of stress."]}}, "thermal_conductivity": {"method": "Calculated by the harmonic theory of Allen and Feldman, in r²SCAN+rVV10 without spin, by our plane-wave PAW DFT code. That relaxed the cell's atoms again at its volume, to 0.003 eV/Å, and found its force constants by perturbation theory, at 500 eV and the k-point (¼, ¼, ¼). They were interpolated to 4×4×4 wavevectors, with the long-ranged forces of the Born charges. A mode's diffusivity sums its couplings to the others by the heat flux, and we gave that sum's delta function a Gaussian's standard deviation of 2.3 meV, which is four spacings of the lower half of the modes. The modes have Bose–Einstein statistics, and the structure is frozen at every temperature. Anharmonicity, the long free paths of sound waves, any electrons' heat and a film's interfaces are left out.", "known_error": "It failed its check, and can read far too low. For 17 films of silicon nitride, silicon and carbon at room temperature, it gave a median 0.7 of the measured value, and 0.4 to 1.0 for eight in ten. It told them apart no better than one constant does. Hydrogenated silicon came out at a third of the measured value, and a bulk diamond-like carbon at under a tenth. Three carbon films read 0.8 to 1.5 at room temperature, and 0.4 to 0.9 at 100 K.", "cautions": ["Some of these results are doubtful; see the notes after them."], "at_300_k_w_per_m_k": 1.56, "along_x_y_and_z_at_300_k_w_per_m_k": [1.52, 1.61, 1.56], "by_temperature_w_per_m_k": {"100 K": 0.427, "150 K": 0.766, "200 K": 1.08, "250 K": 1.35, "300 K": 1.56, "400 K": 1.87, "500 K": 2.06, "600 K": 2.19}, "notes_on_the_results": {"cautions": ["In this cell, halving or doubling the Gaussian changes the value at 100 K by 30%."]}}, "dielectric_response": {"method": "Perturbation theory in r²SCAN+rVV10 by our DFT code, on a shifted 2×2×2 mesh, with the ions' part from the harmonic modes at Γ. One soft mode can dominate that part in a cell.", "known_error": "These weren't checked against measurements, and defect levels in a quenched cell's gap can inflate them. In 16 cells the electronic constant was a median 7% above that of a method in VASP, and the static one 11%.", "electronic_dielectric_constant": 13.4, "static_dielectric_constant": 20.2, "mean_born_charges_e": {"B": 0.74, "C": -0.97, "H": 0.02}}, "run_times": ["r²SCAN+rVV10 relaxation, perturbation theory with a field and Allen–Feldman sums in our DFT code (114 atoms): 422 s on 16 vCPUs (AMD EPYC)."]}